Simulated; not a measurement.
{"formula": "Ti4AgZn5", "space_group": "P4/mmm", "property": "magnetic ground state among collinear orders", "method": {"name": "r²SCAN", "program": "dft", "known_error": "On metals with no moment on V to Ni or in an f shell in our tests, it told rightly whether a magnet has a net moment or is an antiferromagnet in 4 of 7, gave moments to 7 of 18 that have no magnetic order, and made weak magnets' moments several times too large. Its competing phases and elements may have used any of our builds. Put on one zero, their energies agreed within 0.13 meV per atom in nine of ten, but about one magnetic run in fifty ended in another state."}, "notes": ["The moments are spins alone, and a site's is that within a sphere whose radius is about 0.4 of its atom's shortest bond.", "A label such as Ti1 counts that element's sites, in the structure's order.", "r²SCAN can give a metal moments that are too large, or that the real one lacks, and can choose the wrong order."], "caution": "Some of these results are doubtful; see the notes after them.", "values": {"magnetic_order": "antiferromagnetic", "kind_of_order_is_decided_in_this_method": true, "net_moment_μB_per_formula_unit": 0.0, "site_moments_μB": {"Ti1": [0.78, -0.78], "Ti2": [0.74, -0.74]}, "list_of_orders": [{"order": "the ground state's order (spins opposed in none of the Ti1–Ti1 pairs at 2.83 Å, none of the Ti2–Ti2 pairs at 3.86 Å, all of the Ti1–Ti2 pairs at 3.86 Å and all of the Ti1–Ti1 pairs at 7.72 Å)", "energy_meV_per_magnetic_atom": -6.8}, {"order": "spins opposed in none of the Ti1–Ti1 pairs at 2.83 Å, all of the Ti2–Ti2 pairs at 3.86 Å, all of the Ti1–Ti2 pairs at 3.86 Å and none of the Ti1–Ti1 pairs at 7.72 Å", "energy_meV_per_magnetic_atom": -6.6}, {"order": "spins opposed in none of the Ti1–Ti1 pairs at 2.83 Å, all of the Ti2–Ti2 pairs at 3.86 Å, none of the Ti1–Ti2 pairs at 3.86 Å and none of the Ti1–Ti1 pairs at 7.72 Å", "energy_meV_per_magnetic_atom": -4.5}, {"order": "parallel spins", "energy_meV_per_magnetic_atom": 0}, {"order": "spins opposed in all of the Ti1–Ti1 pairs at 2.83 Å, none of the Ti2–Ti2 pairs at 3.86 Å, none of the Ti1–Ti2 pairs at 3.86 Å and all of the Ti1–Ti1 pairs at 7.72 Å (0.2 μB on Ti)", "energy_meV_per_magnetic_atom": 95}]}, "structure": {"cell": {"a": 2.822, "c": 19.361}, "sites": [["Ti", "2g", 0, 0, 0.2003], ["Ti", "2g", 0, 0, 0.4004], ["Ag", "1a", 0, 0, 0], ["Zn", "1d", 0.5, 0.5, 0.5], ["Zn", "2h", 0.5, 0.5, 0.0997], ["Zn", "2h", 0.5, 0.5, 0.3001]], "relaxed_in": "r²SCAN", "starting_structure": "a calculated one from the Alexandria database"}, "ground_state": {"method": "r²SCAN", "program": "dft", "energy_above_hull_meV_per_atom": 25}, "notes_on_the_results": {"notes": ["By their coarse meshes of k-points, the list's energies can be several meV off.", "The crystal's relaxation moved far from the starting structure.", "Spins are parallel out to 3.86 Å, and opposed in all of the Ti1–Ti2 pairs at 3.88 Å and in none of the Ti1–Ti1 pairs at 3.99 Å.", "This is the lowest state found from 34 collinear starts. The list's distances and energies, per Ti, are from rougher runs with fewer k-points, on the structure relaxed from parallel spins. With the two compared states relaxed and with the full k-points, this state lies 5.7 meV per Ti below parallel spins. The list leaves out further states, from −2.9 up."]}}